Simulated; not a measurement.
{"formula": "Sr3CaSn16", "space_group": "Imm2", "property": "plasma frequency and Fermi velocity", "method": {"name": "r²SCAN", "program": "The DFT code and BoltzTraP2 26.3.1", "known_error": "In our tests on 28 metals, its plasma frequencies missed the measured ones by 13% in the median and were mostly too high, most of all in the magnets Fe and FeSn, at 1.7 and 2.6 times the measured."}, "notes": ["BoltzTraP2 interpolated the bands from 9900 irreducible k-points. The sums over the Fermi surface are at 300 K, without spin–orbit coupling. The plasma frequency is Drude's, unscreened. All electrons are taken to have one mean free path λ, which isn't calculated. Correlations that make electrons heavier are left out.", "The remaining notes are on the crystal's structure and ground state.", "r²SCAN puts grey tin, the reference for Sn, about 0.1 eV per atom too far below white tin, the metal (against the real difference in Mehl et al., arXiv:2010.07168). So a metal's formation energy can be about 0.1 eV too high for each Sn atom, as our fit to measured intermetallics also finds, with a wide scatter. That changes its energy above the hull only where elemental Sn is a competing phase."], "structure": {"cell": {"a": 4.618, "b": 14.166, "c": 17.497}, "sites": [["Sr", "2a", 0, 0, 0], ["Sr", "4d", 0, 0.25, 0.2239], ["Ca", "2b", 0, 0.5, 0.9997], ["Sn", "2a", 0, 0, 0.2028], ["Sn", "2b", 0, 0.5, 0.2014], ["Sn", "4d", 0, 0.1025, 0.8103], ["Sn", "4d", 0, 0.1184, 0.6095], ["Sn", "4d", 0, 0.1429, 0.4193], ["Sn", "4d", 0, 0.2533, 0.0242], ["Sn", "4d", 0, 0.3484, 0.4187], ["Sn", "4d", 0, 0.378, 0.6126], ["Sn", "4d", 0, 0.398, 0.811]], "relaxed_in": "r²SCAN", "starting_structure": "a calculated one from the Materials Project"}, "values": {"plasma_frequency_eV": 5.05, "rms_fermi_velocity_1e5_m_per_s": 7.43, "resistivity_times_mean_free_path_1e-16_ohm_m2": 15.7, "lowest_plasma_frequency_eV": 4.28, "highest_plasma_frequency_eV": 5.81, "resistivity_times_mean_free_path_along_best_axis_1e-16_ohm_m2": 12.6, "resistivity_times_mean_free_path_along_worst_axis_1e-16_ohm_m2": 19.9}, "ground_state": {"method": "r²SCAN", "program": "dft", "energy_above_hull_meV_per_atom": 69, "magnetic_order": "none"}, "notes_on_the_results": {"notes": ["The plasma frequency is 5.81 eV along a, 4.94 along c and 4.28 along b, with a root mean square of 5.05. On their own k-mesh, these sums have 0.51 states per eV and atom at the Fermi level.", "The resistivity times λ is 12.6 × 10⁻¹⁶ Ω m² along a, 16.3 along c and 19.9 along b, with a harmonic mean of 15.7."]}, "run_times": {"this_property": ["r²SCAN single point with band energies, 21 runs (20 atoms, 81 k-points): from 21 s (bands at 37 k-points) to 14 min (bands at 1,415 k-points) on 16 vCPUs, summing to 1.7 h.", "BoltzTraP2, band interpolation and Boltzmann transport, 5 runs (20 atoms, 10 bands): from 3 s (37 irreducible k-points) to 12 s (1,219 irreducible k-points) on 4 vCPUs (Intel Xeon), summing to 30 s.", "BoltzTraP2, band interpolation and Boltzmann transport, 2 runs (20 atoms, 10 bands): 40 s (3,376 irreducible k-points) and 5.0 min (9,900 irreducible k-points) on 32 vCPUs (Intel Xeon).", "Together these used 30 vCPU-hours."]}}